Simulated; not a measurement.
{"material": "amorphous Sn₇₈Si₂₂ oxide", "nominal_atomic_percent": {"O": 66.67, "Si": 7.33, "Sn": 26.0}, "how_its_cells_were_made": "The learned potential PET-MAD-S 1.6 cooled 6 melts of about 100 atoms (starting temperature 3100 to 3900 K) at 69 to 86 K/ps, with its pressure corrected to DFT's, to 45% of their starting temperature, and then to 300 K in a few ps. VASP, in r²SCAN+rVV10 without spin, then relaxed each glass's atoms and volume at 0 K. Springs kept the hot anions from pairing. So fast a quench leaves more disorder than a real glass has, and the composition may really crystallise or unmix.", "cell": "Number 4 of 6. One cell's values scatter about the glass's.", "atoms_in_the_cell": {"O": 66, "Si": 7, "Sn": 26}, "structure": {"method": "A learned potential's quench, last relaxed in r²SCAN+rVV10 by our DFT code.", "cubic_cell_side_angstrom": 10.896, "positions_angstrom": {"O": [[0.53, 0.05, 8.41], [0.12, 5.59, 5.18], [3.49, 10.68, 9.82], [8.67, 4.94, 4.38], [9.6, 8.34, 9.26], [5.21, 9.36, 8.14], [2.01, 5.91, 8.74], [5.91, 0.27, 6.55], [10.88, 1.45, 5.96], [8.94, 1.3, 8.02], [6.03, 10.31, 3.44], [2.21, 9.79, 1.57], [5.74, 2.63, 10.33], [7.45, 4.11, 0.73], [1.09, 3.16, 4.27], [2.21, 1.69, 2.28], [9.9, 3.67, 6.56], [7.87, 9.75, 1.2], [7.39, 3.87, 8.66], [1.55, 1.78, 10.74], [5.23, 8.17, 2.57], [4.34, 8.95, 5.03], [9.77, 5.9, 8.18], [2.9, 6.69, 0.88], [4.18, 3.89, 1.79], [9.93, 8.83, 3.89], [6.91, 8.26, 4.78], [3.04, 10.35, 6.96], [1.28, 7.66, 3.27], [3.55, 6.05, 3.99], [0.37, 5.08, 10.7], [0.99, 10.74, 4.12], [9.49, 2.45, 3.95], [1.58, 4.99, 2.47], [7.32, 6.89, 8.82], [4.38, 1.48, 4.74], [4.92, 4.32, 5.47], [6.79, 0.23, 9.19], [9.61, 0.11, 10.31], [2.7, 4.19, 10.41], [2.16, 1.73, 6.77], [5.09, 5.27, 8.82], [6.54, 2.63, 3.21], [6.21, 5.56, 2.94], [10.14, 9.87, 6.48], [8.76, 6.04, 10.58], [9.47, 2.87, 10.12], [4.09, 6.57, 6.55], [7.08, 5.33, 6.31], [9.96, 5.67, 2.11], [7.79, 9.54, 7.35], [8.12, 0.31, 4.98], [10.12, 0.18, 1.97], [3.41, 8.06, 8.99], [0.86, 3.42, 8.51], [7.82, 1.39, 0.78], [4.85, 2.51, 7.85], [2.47, 4.63, 6.2], [9.36, 7.46, 5.99], [5.28, 6.13, 0.29], [7.09, 2.71, 5.75], [10.89, 8.22, 0.95], [4.85, 0.71, 1.33], [10.77, 3.11, 1.79], [1.53, 8.52, 6.17], [5.23, 8.9, 10.77]], "Si": [[5.58, 8.8, 4.07], [8.84, 0.12, 0.88], [1.38, 4.64, 9.48], [6.47, 10.35, 7.82], [8.93, 6.89, 9.14], [4.3, 9.34, 9.54], [3.66, 5.41, 5.46]], "Sn": [[0.9, 6.59, 1.48], [0.29, 1.54, 3.27], [5.83, 4.11, 7.35], [6.28, 1.11, 4.57], [0.48, 9.41, 2.48], [0.06, 1.7, 9.43], [1.11, 10.72, 6.33], [2.87, 0.47, 0.7], [8.99, 1.95, 5.95], [4.46, 6.06, 2.21], [9.09, 5.51, 6.36], [2.17, 3.47, 1.36], [4.04, 1.23, 6.65], [3.51, 8.4, 6.74], [6.78, 5.38, 10.08], [1.04, 3.3, 6.3], [3.65, 6.19, 9.89], [5.91, 9.85, 1.43], [7.56, 2.06, 9.63], [9.49, 4.37, 0.61], [8.55, 9.21, 5.34], [5.86, 2.74, 1.35], [6.75, 4.43, 4.4], [0.26, 7.56, 4.99], [10.48, 4.39, 3.57], [9.52, 10.08, 8.41]]}}, "density": {"method": "The volume that VASP's r²SCAN+rVV10 gave after the learned potential's quench.", "known_error": "It was 4% from the measured density (root mean square) in 45 oxide glasses and dense films.", "g_per_cm3": 5.57}, "thermal_conductivity": {"method": "Calculated by the harmonic theory of Allen and Feldman, in r²SCAN+rVV10 without spin, by our plane-wave PAW DFT code. That relaxed the cell's atoms again at its volume, to 0.003 eV/Å, and found its force constants by perturbation theory, at 500 eV and Γ. They were interpolated to 4×4×4 wavevectors, with the long-ranged forces of the Born charges. A mode's diffusivity sums its couplings to the others by the heat flux, and we gave that sum's delta function a Gaussian's standard deviation of 1.2 meV, which is four spacings of the lower half of the modes. The modes have Bose–Einstein statistics, and the structure is frozen at every temperature. Anharmonicity, the long free paths of sound waves, any electrons' heat and a film's interfaces are left out.", "known_error": "It usually reads low, and it failed its check on films. For about 55 bulk oxide glasses at room temperature, it gave a median 0.8 of the measured value, and 0.65 to 1.1 for eight in ten. About a quarter of those were measured as diffusivities, which we multiplied by our own heat capacities. For 19 oxide and nitride films the median was 0.8 too, but that range was 0.5 to 1.6, and it predicted the changes between one laboratory's films no better than assuming none. In–Zn and In–Ga–Zn oxides read 0.45 to 0.75, and no oxide of Hf or Zr could be checked. Other temperatures are nearly unchecked, and the cold values can be much lower still, as Si₃N₄'s was at 100 K.", "at_300_k_w_per_m_k": 0.619, "along_x_y_and_z_at_300_k_w_per_m_k": [0.622, 0.637, 0.598], "by_temperature_w_per_m_k": {"100 K": 0.348, "150 K": 0.456, "200 K": 0.531, "250 K": 0.582, "300 K": 0.619, "400 K": 0.665, "500 K": 0.691, "600 K": 0.706}}, "dielectric_response": {"method": "Perturbation theory in r²SCAN+rVV10 by our DFT code, on a shifted 2×2×2 mesh, with the ions' part from the harmonic modes at Γ. One soft mode can dominate that part in a cell.", "known_error": "These weren't themselves checked against measurements. In 356 oxide cells both constants were a median 2% above those of a method in VASP, whose static constant erred by about 25% against measured oxides. That one was 1.6 to 1.8 times too high for five of nine films with much La or Zr, and only 0.4 to 0.6 of the four highest measured constants, those of Nb₂O₅, SrTa₂O₆, LaLuO₃ and a bismuth borate.", "electronic_dielectric_constant": 3.7, "static_dielectric_constant": 11.7, "mean_born_charges_e": {"O": -1.94, "Si": 3.34, "Sn": 4.01}}, "run_times": ["r²SCAN+rVV10 relaxation, perturbation theory with a field and Allen–Feldman sums in our DFT code (99 atoms): 515 s on 16 vCPUs (AMD EPYC)."]}